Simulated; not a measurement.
{"formula": "Y6Zn23", "space_group": "Fm-3m", "property": "vacancy", "of": {"defect": "Y vacancy", "charge": 0}, "method": {"name": "r²SCAN supercell, relaxed in a fixed cell", "program": "dft", "known_error": "In 25 pure metals the vacancy's energy was 0.3 eV from the measured one on average and up to 1.1 eV off; no alloy or metallic compound was checked, and of magnetic compounds only two oxides, whose O vacancies were 0.3 and 0.9 eV too high."}, "notes": ["It is in a supercell of 58 atoms that repeats every 8.9 Å.", "Its cell was run without spin, so no moment was looked for.", "In the compound the chemical potential of Y is at most its element's, and wherever it is lower, the vacancy costs less by as much."], "structure": {"cell": {"a": 12.565}, "sites": [["Y", "24e", 0.2915, 0, 0], ["Zn", "4a", 0, 0, 0], ["Zn", "24d", 0, 0.25, 0.25], ["Zn", "32f", 0.1239, 0.1239, 0.1239], ["Zn", "32f", 0.3277, 0.3277, 0.3277]], "relaxed_in": "r²SCAN", "starting_structure": "a calculated one from the Materials Project"}, "values": {"formation_energy_with_its_atom_put_in_its_element_eV": 2.82, "the_same_with_no_atom_moved_eV": 3.08, "element_as": "hcp Y (space group P6_3/mmc, ferromagnetic in r²SCAN, unlike the real metal; the moments lower that metal by about 40 meV per Y atom)", "change_of_net_moment_muB": null}, "ground_state": {"method": "r²SCAN", "program": "dft", "energy_above_hull_meV_per_atom": 19, "magnetic_order": "none"}, "notes_on_the_results": {"notes": ["Relaxing moves the nearest atoms: 12 Zn by between 0.27 Å inwards and 0.02 Å outwards.", "A learned potential (PET-OMat) gave DFT its first guess, and found no other low minimum by pushing the atoms around this vacancy."]}, "run_times": {"this_property": ["The learned potential PET-OMat, relaxations of a supercell with a vacancy (57 atoms, 1 defect position): 30 s on 16 vCPUs (AMD EPYC).", "r²SCAN relaxation in a fixed cell, 2 runs (25 k-points, 4 steps): 68 s (58 atoms) and 83 s (57 atoms) on 16 vCPUs (Intel Xeon).", "r²SCAN single point, 3 runs: from 17 s (29 atoms, 400 k-points) to 5.7 min (57 atoms, 200 k-points) on 16 vCPUs, summing to 7.3 min.", "r²SCAN single point (29 atoms, 50 k-points): 37 s on 4 vCPUs (Intel Xeon).", "Together these used 2.8 vCPU-hours.", "Its runs, timed or not, include those on the perfect crystal, but not any shared ones behind its element's energy."]}}